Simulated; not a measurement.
{"formula": "KSiF5", "space_group": "Imm2", "property": "Bader charges", "method": {"name": "r²SCAN, with Bader's analysis of the density", "program": "our DFT code", "known_error": "In our tests on over 100 crystals, our DFT code's and VASP's mean charges of an element differed by 0.01 e in the median, and by about 0.3 e at most, in perchlorates, where our DFT code's match a calculation with all the electrons."}, "notes": ["A Bader charge is not an oxidation state: in a salt it's usually smaller, and in an alloy it also counts how the atoms share the space.", "Our own script averages the atoms' charges, and gives any maximum of the density on a bond between two like atoms of a non-metal or metalloid to those atoms.", "The remaining notes are on the crystal's structure and ground state.", "The gap of a halide in r²SCAN is typically 25 to 35% too narrow, by our tests."], "values": {"mean_charges_e": {"K": 0.93, "Si": 3.4, "F": -0.87}, "mean_basin_volumes_Å3": {"K": 20.4, "Si": 2.5, "F": 16.5}}, "structure": {"cell": {"a": 6.242, "b": 8.202, "c": 4.576}, "sites": [["K", "2a", 0, 0, 0], ["Si", "2b", 0, 0.5, 0.0197], ["F", "2b", 0, 0.5, 0.3718], ["F", "4c", 0.2326, 0, 0.5008], ["F", "4d", 0, 0.3179, 0.8811]], "relaxed_in": "r²SCAN", "starting_structure": "a calculated one from the Alexandria database"}, "ground_state": {"method": "r²SCAN", "program": "our DFT code", "energy_above_hull_meV_per_atom": 35, "magnetic_order": "none"}, "notes_on_the_results": {"notes": ["The basins leave out 10% of the cell, where the density is under 0.001 electrons per bohr³."]}, "run_times": {"this_property": ["Our DFT code, r²SCAN single point with Bader charges (7 atoms, 360 k-points): 17 s on 4 vCPUs (Intel Xeon)."]}}